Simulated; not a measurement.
{"formula": "La2VIr3Ge4", "space_group": "P-4m2", "property": "magnetic ground state among collinear orders", "method": {"name": "r²SCAN", "program": "dft", "known_error": "On metals of V to Ni other than oxides and halides in our tests, it told rightly whether a magnet has a net moment or is an antiferromagnet in 82 of 96, made strong magnets' net moments 14% too large on average, and gave moments to 13 of 22 that have no magnetic order. Its competing phases and elements may have used any of our builds. Put on one zero, their energies agreed within 0.13 meV per atom in nine of ten, but about one magnetic run in fifty ended in another state."}, "notes": ["The moments are spins alone, and a site's is that within a sphere whose radius is about 0.4 of its atom's shortest bond.", "The values with spin–orbit coupling rest on a further run, with no atom moved and the spins started along c. All the others leave it out.", "Plain r²SCAN's moments in the antiferromagnetic metals that we tested were about right where the measured ones are large, but 1 to 2 μB too high where those are about 2 μB or less. Plain r²SCAN also gives moments, small or large, to many metals that have no magnetic order."], "caution": "Some of these results are doubtful; see the notes after them.", "structure": {"cell": {"a": 4.324, "c": 10.202}, "sites": [["La", "2g", 0, 0.5, 0.2558], ["V", "1a", 0, 0, 0], ["Ir", "1b", 0.5, 0.5, 0], ["Ir", "2g", 0, 0.5, 0.6226], ["Ge", "1c", 0.5, 0.5, 0.5], ["Ge", "1d", 0, 0, 0.5], ["Ge", "2g", 0, 0.5, 0.8676]], "relaxed_in": "r²SCAN", "starting_structure": "a calculated one from the Alexandria database"}, "values": {"magnetic_order": "antiferromagnetic", "kind_of_order_is_decided_in_this_method": true, "net_moment_μB_per_formula_unit": 0.0, "site_moments_μB": {"La": [0.05, -0.05, 0.0], "V": [2.11, -2.11]}, "with_spin_orbit": {"sizes_of_spin_moments_μB": {"V": 2.11}}, "without_it_on_the_same_k_points": {"sizes_of_spin_moments_μB": {"V": 2.11}}, "list_of_orders": [{"order": "the ground state's order (spins opposed in half of the V–V pairs at 4.33 Å and all at 10.18 Å)", "energy_meV_per_magnetic_atom": -30}, {"order": "spins opposed in half of the V–V pairs at 4.33 Å and none at 10.18 Å", "energy_meV_per_magnetic_atom": -28}, {"order": "spins opposed in all of the V–V pairs at 4.33 Å and none at 10.18 Å", "energy_meV_per_magnetic_atom": -14.9}, {"order": "spins opposed in half of the V–V pairs at 4.33 Å and half at 10.18 Å", "energy_meV_per_magnetic_atom": -11.6}, {"order": "parallel spins", "energy_meV_per_magnetic_atom": 0}]}, "ground_state": {"method": "r²SCAN", "program": "dft", "energy_above_hull_meV_per_atom": 66}, "notes_on_the_results": {"notes": ["By their coarse meshes of k-points, the list's energies can be several meV off.", "Spins are opposed in half of the V–V pairs at 4.32 Å and in all at 6.12 Å. The spins form alternating (101) layers, 4.0 Å apart.", "This is the lowest state found from eight collinear starts. The list's distances and energies, per V, are from rougher runs with fewer k-points, on the structure relaxed from parallel spins. With the two compared states relaxed and with the full k-points, this state lies 25 meV per V below parallel spins. The list leaves out further states, from +2.6 up."]}}